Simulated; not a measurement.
{"formula": "CrF3", "space_group": "R-3", "property": "relaxed structure and formation energy", "method": {"name": "r²SCAN+U+rVV10 (U = 1 eV on Cr)", "program": "dft", "known_error": "On oxides and halides with a U in our tests, it missed measured formation enthalpies by 0.03 eV per atom and volumes by 2% on average; but in 131 F-rich crystals, r²SCAN+rVV10, mostly without a U, made every volume smaller than the measured one, by 6% on average. Its competing phases and elements may have used any of our builds. Put on one zero, their energies agreed within 0.13 meV per atom in nine of ten, but about one magnetic run in fifty ended in another state."}, "notes": ["The hull is built from a list of measured and predicted phases of these elements, in the same method. Most of those were relaxed by a learned potential and then loosely by DFT, which in a few left the potential's cell as it was.", "The energies of the metals with a U, and of O₂, F₂ and Cl₂, each have a shift that is fitted to measured formation enthalpies.", "In our tests on fluorides of Cr and Co, the method favoured the metal's higher valence by about 0.2 eV per metal atom, which bears on the energy above the hull.", "The formation energy is relative to Cr's fitted energy and F₂'s fitted energy.", "In our tests on five chlorides and bromides, the gap in r²SCAN with a U was up to 1.5 eV too narrow. We have tested no fluoride, whose gap may be several eV too narrow.", "r²SCAN+U+rVV10 can choose the wrong magnetic order, or give one to a crystal that really has none."], "caution": "Some of these results are doubtful; see the notes after them.", "structure": {"cell": {"a": 5.105, "c": 13.183}, "sites": [["Cr", "6c", 0, 0, 0.1672], ["F", "18f", 0.0008, 0.362, 0.5764]], "relaxed_in": "r²SCAN+U+rVV10 (U = 1 eV on Cr)", "before_relaxation": {"source": "a calculated one from the Open Quantum Materials Database", "space_group": "R-3", "cell": {"a": 4.989, "c": 12.46}, "sites": [["Cr", "6c", 0, 0, 0.1672], ["F", "18f", 0.0006, 0.3504, 0.5813]]}}, "values": {"formation_energy_eV_per_atom": -2.944, "energy_above_hull_meV_per_atom": 101, "band_gap_eV": 3.63, "gap_is_direct": true, "least_direct_gap_eV": 3.63, "density_g_per_cm3": 3.65, "volume_Å3_per_atom": 12.4, "magnetic_order": "ferromagnetic", "kind_of_order_is_decided_in_this_method": false, "net_moment_μB_per_formula_unit": 3.0, "dimensions_of_bonding": 2, "is_polar": false, "nearest_neighbours_Å": {"Cr–F": 1.92}, "neighbours": {"Cr": "6 F at 1.92 Å [CrF₆ octahedron, angles 80 to 95°]", "F": "2 Cr at 1.92 Å (100° apart)"}, "shortest_distances_of_other_pairs_Å": {"Cr–Cr": 2.95}, "lowest_mixture_of_other_formulas": [{"formula": "Cr2F7", "space_group": "P2_1", "share_of_atoms": 0.562, "formation_energy_eV_per_atom": -2.789, "structure_is_by_analogy": true}, {"formula": "Cr2F5", "space_group": "C2/c", "share_of_atoms": 0.438, "formation_energy_eV_per_atom": -2.88, "structure_is_from": "the Materials Project"}], "energy_above_that_mixture_meV_per_atom": -115}, "measured": ["Measured on CrF3 (R-3c): density 3.8 g/cm³ (288 to 298 K).", "Measured on CrF3 (rhombohedral, R-3c): density 3.8 g/cm³.", "Measured on CrF3 (R-3c): formation enthalpy -277 kcal/mol (298 K).", "Measured on CrF3 (hexagonal, R-3c): formation enthalpy -1159 kJ/mol (298 K)."], "notes_on_the_results": {"notes": ["DFT reaches this structure both by itself and after a learned potential has taken the relaxation's first steps. No distortion of lower symmetry was looked for, except any that an order of spins or orbitals brings, so the crystal may be unstable against one.", "Through its 6 F, Cr shares edges with 3 Cr.", "The strongest bonds, judged by their lengths, form layers, and the shortest contact between those is F–F at 2.89 Å.", "The crystal lies 101 meV per atom above another structure of this formula, a measured one (COD 2102652) in space group R-3c. That structure has a formation energy of −3.045 eV per atom and 11.2 Å³ per atom, and is listed with 8 atoms in its primitive cell. On its own mesh of k-points, that structure's gap is 3.6 eV in r²SCAN+U+rVV10 (a full calculation may find another magnetic order, and a gap that differs by about 1 eV).", "The magnetic order is undecided, since the lowest states are too close to rank with confidence.", "Occupations of the d shells' natural orbitals, out of 1 for each spin, with U = 1 eV on Cr: Cr, majority 0.98 × 2, 0.97, 0.24 × 2 and minority 0.20 × 2, 0.09 × 2, 0.07.", "The band gap is direct, at a point near k = (0.69, −0.34, 0.02). Both edges of the gap belong to the majority spin. The valence bands are as high at the zone-boundary point k = (0.5, 0, 0.5), to within 0.01 eV. Here k is in the reciprocal axes of the conventional cell."]}, "run_times": {"relaxation_and_ground_state": ["The learned potential PET-OMat, first guess at the structure, which DFT may not use (8 atoms): 9 s on 4 vCPUs (Intel Xeon).", "r²SCAN+U+rVV10 single point, 7 runs: from 5 s (8 atoms, 4×4×4 k-mesh, light settings) to 13 s (8 atoms, 4×4×4 k-mesh, spin-polarised, light settings) on 4 vCPUs (Intel Xeon), summing to 62 s.", "r²SCAN+U+rVV10 single point, 5 runs (spin-polarised, light settings): from 4 s to 11 s (both of those: 16 atoms, 32 k-points) on 16 vCPUs (Intel Xeon), summing to 34 s.", "r²SCAN+U+rVV10 relaxation, 5 runs (spin-polarised): from 6 s (8 atoms, 98 k-points, 2 steps) to 13 s (16 atoms, 256 k-points, 2 steps) on 16 vCPUs (Intel Xeon), summing to 47 s.", "r²SCAN+U+rVV10 relaxation (8 atoms, 4×4×4 k-mesh, spin-polarised, 6 steps): 13 s on 4 vCPUs (Intel Xeon).", "r²SCAN+U+rVV10 single point with band energies, 3 runs (8 atoms, 8×8×8 k-mesh, spin-polarised): from 6 s (bands at 15 k-points) to 13 s (bands at 38 k-points) on 16 vCPUs (Intel Xeon), summing to 31 s.", "Together these used 35 vCPU-minutes."]}}